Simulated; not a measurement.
{"formula": "TaV2Se2S4", "space_group": "P3m1", "property": "magnetic moments under pressure", "method": {"name": "r²SCAN+rVV10, from cells of slightly less and more volume with the shape and atoms relaxed, at 0 K", "program": "dft", "known_error": "In our tests of r²SCAN on three strongly magnetic metals, the net moment's fall with pressure was within 12% of the measured one in two of them, but three times too small in YFe₂, and in 29 crystals whose d ln m/d ln V was 1 or more, another meta-GGA found no magnetic order in half, and typically differed by a factor of two in the rest."}, "notes": ["Its molecules, chains or layers are only weakly bound to one another, so the modulus, and any slope per GPa, is rough.", "The values leave out spin–orbit coupling.", "The remaining notes are on the crystal's structure and ground state.", "Without a U, r²SCAN+rVV10 can turn an insulating sulfide or selenide with moments into a metal, as r²SCAN did GaV₄S₈ in our tests, though most such metals had no gap in HSE06 either.", "r²SCAN+rVV10 can give a metal moments that are too large, or that the real one lacks, and can choose the wrong order."], "caution": "Some of these results are doubtful; see the notes after them.", "values": {"log_moment_slope_with_log_volume": 0.61, "hydrostatic_bulk_modulus_GPa": 33.4}, "structure": {"cell": {"a": 3.285, "c": 19.097}, "sites": [["Ta", "1a", 0, 0, 0], ["V", "1a", 0, 0, 0.3573], ["V", "1b", "1/3", "2/3", 0.6709], ["Se", "1b", "1/3", "2/3", 0.0903], ["Se", "1b", "1/3", "2/3", 0.9098], ["S", "1a", 0, 0, 0.5948], ["S", "1a", 0, 0, 0.7471], ["S", "1b", "1/3", "2/3", 0.2811], ["S", "1b", "1/3", "2/3", 0.4335]], "relaxed_in": "r²SCAN+rVV10", "starting_structure": "a calculated one from the Alexandria database"}, "ground_state": {"method": "r²SCAN+rVV10", "program": "dft", "energy_above_hull_meV_per_atom": 114, "magnetic_order": "ferrimagnetic", "kind_of_order_is_decided_in_this_method": false}, "notes_on_the_results": {"notes": ["With 2% less and more volume (steps of 0.02 in ln V), and the shape and atoms relaxed, in the same magnetic order, the pressure changes by +0.75 and −0.58 GPa, which is a bulk modulus of 33.4 GPa. Each 1% of volume changes a by 0.13% and c by 0.74%.", "The integral of the spin density's size, which is 0.40 μB per atom, changes by −1.27% when squeezed and by +1.17% when stretched, so d ln m/d ln V is 0.61. The net moment changes by −0.016 and +0.016 μB per formula unit.", "Its elastic constants didn't settle whether the structure is mechanically stable, and these results are for it with its symmetry kept.", "The remaining notes are on the crystal's structure and ground state.", "The magnetic order is undecided, since the lowest states are too close to rank with confidence.", "Spin–orbit coupling takes the ground state's density of states at the Fermi level from 0.20 to 0.26 per eV per atom."]}, "run_times": {"this_property": ["r²SCAN+rVV10 relaxation in a fixed cell, 7 runs (9 atoms, 576 k-points, spin-polarised): from 32 s (3 steps) to 61 s (5 steps) on 16 vCPUs (Intel Xeon), summing to 5.7 min."]}}